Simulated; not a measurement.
{"formula": "Zr6IrAs2", "space_group": "P-62m", "property": "relaxed structure and formation energy", "method": {"name": "r²SCAN", "program": "dft", "known_error": "On compounds other than oxides and halides in our tests, it missed measured formation enthalpies by 0.06 eV per atom and volumes by 1.6% on average. Its competing phases and elements may have used any of our builds. Put on one zero, their energies agreed within 0.13 meV per atom in nine of ten, but about one magnetic run in fifty ended in another state."}, "notes": ["A learned potential took the relaxation's first steps, and DFT finished it. No distortion of lower symmetry was looked for, except any that an order of spins or orbitals brings, so the crystal may be unstable against one.", "The values with spin–orbit coupling rest on a further run, with no atom moved. All the others leave it out.", "The hull is built from a list of measured and predicted phases of these elements, in the same method. Most of those were relaxed by a learned potential and then loosely by DFT, which in a few left the potential's cell as it was.", "In our tests the cohesive energies of 22 transition metals missed by 0.4 eV per atom on average, and a compound carries its elements' errors in proportion.", "The states at the Fermi level are averaged over about 0.1 eV.", "A label such as Zr1 counts that element's sites, in the structure's order.", "The formation energy is relative to ω-Zr (lower in r²SCAN than its usual form), fcc Ir and black As (not its usual form).", "Our list of phases has no other structure of this formula, so none was compared."], "values": {"formation_energy_eV_per_atom": -0.935, "energy_above_hull_meV_per_atom": 19, "cohesive_energy_eV_per_atom": 6.16, "band_gap_eV": 0.0, "states_at_fermi_level_per_eV_per_atom": 0.78, "unenhanced_sommerfeld_coefficient_mJ_per_K2_per_mol_of_atoms": 1.83, "density_g_per_cm3": 8.18, "volume_Å3_per_atom": 20.06, "magnetic_order": "none", "formation_energy_with_spin_orbit_eV_per_atom": -0.936, "band_gap_with_spin_orbit_eV": 0.0, "states_at_fermi_level_with_spin_orbit_per_eV_per_atom": 0.78, "dimensions_of_bonding": 3, "is_polar": false, "nearest_neighbours_Å": {"Zr–Ir": 2.66, "Zr–As": 2.86}, "neighbours": {"Zr1": "4 As at 2.92 Å, 8 Zr (2 at 3.09, 4 at 3.29 and 2 at 3.62 Å) and 1 Ir at 3.14 Å", "Zr2": "2 Ir at 2.66 Å, 2 As at 2.86 Å and 10 Zr at 3.09 to 3.62 Å", "Ir": "9 Zr (6 at 2.66 and 3 at 3.14 Å)", "As": "9 Zr (3 at 2.86 and 6 at 2.92 Å)"}, "shortest_distances_of_other_pairs_Å": {"Ir–Ir": 3.62}, "lowest_mixture_of_other_formulas": [{"formula": "Zr7As4", "space_group": "C2/m", "share_of_atoms": 0.489, "formation_energy_eV_per_atom": -1.126, "structure_is_from": "the Materials Project"}, {"formula": "Zr2Ir", "space_group": "Pnma", "share_of_atoms": 0.333, "formation_energy_eV_per_atom": -0.765, "structure_is_from": "Alexandria"}, {"formula": "Zr3As", "space_group": "P4_2/n", "share_of_atoms": 0.178, "formation_energy_eV_per_atom": -0.834, "structure_is_from": "the Materials Project"}], "energy_above_that_mixture_meV_per_atom": 19}, "structure": {"cell": {"a": 7.584, "c": 3.624}, "sites": [["Zr", "3f", 0.4137, 0, 0], ["Zr", "3g", 0.7435, 0, 0.5], ["Ir", "1a", 0, 0, 0], ["As", "2d", "1/3", "2/3", 0.5]], "relaxed_in": "r²SCAN", "before_relaxation": {"source": "a calculated one from the Alexandria database", "space_group": "P-62m", "cell": {"a": 7.607, "c": 3.634}, "sites": [["Zr", "3f", 0.4132, 0, 0], ["Zr", "3g", 0.7419, 0, 0.5], ["Ir", "1a", 0, 0, 0], ["As", "2d", "1/3", "2/3", 0.5]]}}, "notes_on_the_results": {"notes": ["Through its 4 As, Zr1 shares edges with 8 Zr, and corners with 16 Zr (Zr–As–Zr 69 to 141°). Through its 2 As, Zr2 shares edges with 2 Zr, and corners with 12 Zr (Zr–As–Zr 69 to 141°). That count leaves out Ir.", "The relaxed crystal is itself among the listed phases, one built by analogy with a form of Zr₆CoAs₂.", "No lower state came from starting with parallel spins."]}, "run_times": {"relaxation_and_ground_state": ["The learned potential PET-MAD, first guess at the structure, which DFT may not use (9 atoms): 11 s on 4 vCPUs (AMD EPYC).", "r²SCAN single point, 5 runs (9 atoms): from 12 s (250 k-points, light settings) to 30 s (250 k-points, spin-polarised, light settings) on 4 vCPUs (AMD EPYC), summing to 1.9 min.", "r²SCAN relaxation (9 atoms, 250 k-points, 6 steps): 23 s on 4 vCPUs (AMD EPYC).", "r²SCAN single point with band energies (9 atoms, 297 k-points, bands at 132 k-points): 12 s on 16 vCPUs (AMD EPYC).", "r²SCAN single point with density of states (9 atoms, 128 k-points, 1,024-point k-mesh for the density of states): 19 s on 4 vCPUs (AMD EPYC).", "r²SCAN+SOC single point with density of states (9 atoms, 128 k-points, 1,024-point k-mesh for the density of states): 23 s on 16 vCPUs (AMD EPYC).", "Together these used 20 vCPU-minutes."]}}